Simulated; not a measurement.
{"formula": "Pd5Pt2Au5", "space_group": "C2/m", "property": "Mössbauer parameters", "of": {"nucleus": "197Au"}, "method": {"name": "r²SCAN", "program": "dft", "known_error": "Those of linear gold(I) were 11 to 38% too small, and those of square-planar gold(III) up to 1.9 mm/s off, most of all where the measured one is near zero."}, "notes": ["Spin–orbit coupling is left out, which can move the gradients at and beside Pt and Au. In our tests it moved some heavy elements' by next to nothing, and Bi's in Bi₂Se₃ by over half."], "caution": "Some of these results are doubtful; see the notes after them.", "structure": {"cell": {"a": 12.001, "b": 3.942, "c": 9.064, "beta": 116.35}, "sites": [["Pd", "2a", 0, 0, 0], ["Pd", "4i", 0.0845, 0, 0.7525], ["Pd", "4i", 0.1667, 0, 0.499], ["Pt", "4i", 0.3314, 0, 0.001], ["Au", "2d", 0, 0.5, 0.5], ["Au", "4i", 0.2505, 0, 0.2507], ["Au", "4i", 0.4184, 0, 0.7518]], "relaxed_in": "r²SCAN", "starting_structure": "a calculated one from the Alexandria database"}, "values": {"sites": {"Au1": {"isomer_shift_mm_per_s": null, "quadrupole_splitting_mm_per_s": 0.14, "Vzz_1e21_V_per_m2": 1.18, "asymmetry": 0.74, "Vzz_axis": "along b"}, "Au2": {"isomer_shift_mm_per_s": null, "quadrupole_splitting_mm_per_s": -0.16, "Vzz_1e21_V_per_m2": -1.44, "asymmetry": 0.4, "Vzz_axis": "towards a neighbouring Pt"}, "Au3": {"isomer_shift_mm_per_s": null, "quadrupole_splitting_mm_per_s": -0.06, "Vzz_1e21_V_per_m2": -0.55, "asymmetry": 0.01, "Vzz_axis": "along its bonds to Pd and Pt"}}}, "ground_state": {"method": "r²SCAN", "program": "dft", "energy_above_hull_meV_per_atom": 41, "magnetic_order": "none"}, "notes_on_the_results": {"notes": ["The parameters are for atoms at rest. Velocities are for the γ ray of 77.3 keV. The splitting has the sign of eQVzz, for the ground level's tabulated quadrupole moment Q of +547 mb (Stone, IAEA, INDC(NDS)-0833, 2021). A site's number counts its element's sites in the structure's order.", "At Au1 the isomer shift comes out as +0.34 mm/s.", "At Au1, a coarser mesh of k-points changes the quadrupole splitting by 0.02 mm/s.", "At Au2 the isomer shift comes out as +0.08 mm/s.", "At Au2, a coarser mesh of k-points changes the quadrupole splitting by 0.01 mm/s.", "At Au3 the isomer shift comes out as +0.20 mm/s.", "By Löwdin's projections in the DFT code, Au1's d orbitals hold 9.73 electrons, and dxy + dx²−y² − (dxz + dyz)/2 − dz² is 0.00, with z along the axis of Vzz; Au2's d orbitals hold 9.71 electrons, and dxy + dx²−y² − (dxz + dyz)/2 − dz² is +0.01, with z along the axis of Vzz; Au3's d orbitals hold 9.72 electrons, and dxy + dx²−y² − (dxz + dyz)/2 − dz² is +0.01, with z along the axis of Vzz. These counts move charge from anions to cations, so they compare only between sites with like neighbours, and to about 0.03 electron. A positive imbalance makes Vzz more positive, but uneven p orbitals, which aren't counted, often outweigh it.", "The isomer shift is against a source in Pt, from the density at the nucleus by a straight line that is fitted to the measured shifts of 12 sites. It misses those by nearly a fifth of their range, so the shift isn't given as a value."]}, "run_times": {"this_property": ["r²SCAN single point with electric field gradients (12 atoms, 960 k-points): 31 s on 16 vCPUs (Intel Xeon).", "r²SCAN single point with electric field gradients on a coarser k-mesh as a check (12 atoms, 480 k-points): 61 s on 4 vCPUs (Intel Xeon).", "r²SCAN single point (12 atoms, 480 k-points): 16 s on 16 vCPUs (AMD EPYC).", "Together these used 17 vCPU-minutes."]}}